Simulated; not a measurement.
{"series": "Capture at the levels of Al_In–Mo_In in bixbyite In₂O₃", "what_changes": "the charge", "about": "These values are gathered from the members' own records, and the series may have further members that aren't given here. A pair of members is compared in the methods that have both. The methods disagree on it if two put it in opposite orders, each by more than any stated margin, and it's otherwise too close to tell if one is within that margin. Signs are counted likewise. A percentage is null where the mean size is within the margin. Agreement between methods doesn't show that they're right.", "quantities": [{"quantity": "the level above the valence band, in eV", "methods_and_checks": ["DFT, in supercells of 120 to 224 sites, with the screened hybrid HSE06, r²SCAN with 1/ε∞ of exact exchange (DD-r²SCAN), the middle-range hybrid HISS and plain r²SCAN. Each has its own band edges and its own curves, along the line between the two charges' minima. A small v is a vacancy. HSE06's levels passed their lab check, missing 55 measured ones, mostly in Si, Ge and GaN, by 0.13 eV on average (10% of the gap), while HISS's and r²SCAN's failed it. HSE06's differences within a host missed by 0.14 eV, nearly their own mean size, its only three in oxides were about 0.4 eV too shallow, and no gate oxide or silicon nitride was checked."], "members": [{"member": "(+3/+2)", "note": "It lies on site 1 of In's 2 kinds (6 O at a mean 2.18 Å in the crystal) and site 2 of In's 2 kinds (6 O at a mean 2.19 Å in the crystal). Its own record has further notes.", "HSE06": 1.73, "DD-r²SCAN": 2.05, "HISS": 1.94, "r²SCAN": 1.17}, {"member": "(+2/+1)", "note": "It lies on site 1 of In's 2 kinds (6 O at a mean 2.18 Å in the crystal) and site 2 of In's 2 kinds (6 O at a mean 2.19 Å in the crystal). Its own record has further notes. It's outside the gap in r²SCAN.", "HSE06": 2.42, "DD-r²SCAN": 2.76, "HISS": 2.72, "r²SCAN": 1.79}], "agreement": {"margin": 0.03, "all methods": {"on_each_member's_sign": {"disagree": 0}, "on_each_pair's_order": {"disagree": 0}}, "DD-r²SCAN against HSE06": {"on_each_member's_sign": {"disagree": 0}, "on_each_pair's_order": {"disagree": 0}, "mean_difference": 0.33, "mean_absolute_difference_as_percent_of_the_mean_size": 15.9, "mean_absolute_difference_in_changes_between_members_as_percent_of_their_mean_size": 2.9}, "HISS against HSE06": {"on_each_member's_sign": {"disagree": 0}, "on_each_pair's_order": {"disagree": 0}, "mean_difference": 0.255, "mean_absolute_difference_as_percent_of_the_mean_size": 12.3, "mean_absolute_difference_in_changes_between_members_as_percent_of_their_mean_size": 13.0}, "r²SCAN against HSE06": {"on_each_member's_sign": {"disagree": 0}, "on_each_pair's_order": {"disagree": 0}, "mean_difference": -0.595, "mean_absolute_difference_as_percent_of_the_mean_size": 28.7, "mean_absolute_difference_in_changes_between_members_as_percent_of_their_mean_size": 10.1}}}, {"quantity": "the mean of the two charges' relaxation energies, in eV", "methods_and_checks": ["DFT, in supercells of 120 to 224 sites, with the screened hybrid HSE06, r²SCAN with 1/ε∞ of exact exchange (DD-r²SCAN), the middle-range hybrid HISS and plain r²SCAN. Each has its own band edges and its own curves, along the line between the two charges' minima. A small v is a vacancy. These missed their lab check: 20 in HSE06, mostly in GaN, were too large by 0.17 eV on average (53% of their mean), as an offset and not a factor, though changes within a host were good to 28%."], "members": [{"member": "(+3/+2)", "note": "It lies on site 1 of In's 2 kinds (6 O at a mean 2.18 Å in the crystal) and site 2 of In's 2 kinds (6 O at a mean 2.19 Å in the crystal). Its own record has further notes. r²SCAN's rests on an extended curve.", "HSE06": 0.9, "DD-r²SCAN": 0.94, "HISS": 1.02, "r²SCAN": 0.74}, {"member": "(+2/+1)", "note": "It lies on site 1 of In's 2 kinds (6 O at a mean 2.18 Å in the crystal) and site 2 of In's 2 kinds (6 O at a mean 2.19 Å in the crystal). Its own record has further notes. HSE06's and DD-r²SCAN's rest on an extended curve.", "HSE06": 1.13, "DD-r²SCAN": 1.2, "HISS": 1.28}], "agreement": {"margin": 0.03, "all methods": {"on_each_member's_sign": {"disagree": 0}, "on_each_pair's_order": {"disagree": 0}}, "DD-r²SCAN against HSE06": {"on_each_member's_sign": {"disagree": 0}, "on_each_pair's_order": {"disagree": 0}, "mean_difference": 0.055, "mean_absolute_difference_as_percent_of_the_mean_size": 5.4, "mean_absolute_difference_in_changes_between_members_as_percent_of_their_mean_size": 13.0}, "HISS against HSE06": {"on_each_member's_sign": {"disagree": 0}, "on_each_pair's_order": {"disagree": 0}, "mean_difference": 0.135, "mean_absolute_difference_as_percent_of_the_mean_size": 13.3, "mean_absolute_difference_in_changes_between_members_as_percent_of_their_mean_size": 13.0}}}, {"quantity": "the classical barrier to capturing an electron, in eV, where the level is in the gap and the curves give one under 2.5", "methods_and_checks": ["DFT, in supercells of 120 to 224 sites, with the screened hybrid HSE06, r²SCAN with 1/ε∞ of exact exchange (DD-r²SCAN), the middle-range hybrid HISS and plain r²SCAN. Each has its own band edges and its own curves, along the line between the two charges' minima. A small v is a vacancy. These missed their lab check: half of 16 in HSE06 were 0.12 to 2.3 eV where the measured activation energy is under 0.09, so a high one doesn't show that the real capture is slow."], "members": [{"member": "(+3/+2)", "note": "It lies on site 1 of In's 2 kinds (6 O at a mean 2.18 Å in the crystal) and site 2 of In's 2 kinds (6 O at a mean 2.19 Å in the crystal). Its own record has further notes. DD-r²SCAN's and r²SCAN's rest on an extended curve.", "HSE06": 0.0, "DD-r²SCAN": 0.07, "HISS": 0.07, "r²SCAN": 0.02}, {"member": "(+2/+1)", "note": "It lies on site 1 of In's 2 kinds (6 O at a mean 2.18 Å in the crystal) and site 2 of In's 2 kinds (6 O at a mean 2.19 Å in the crystal). Its own record has further notes. HSE06's and DD-r²SCAN's rest on an extended curve.", "DD-r²SCAN": 0.05, "HISS": 0.05}]}, {"quantity": "the classical barrier to capturing a hole, in eV, where the level is in the gap and the curves give one under 2.5", "methods_and_checks": ["DFT, in supercells of 120 to 224 sites, with the screened hybrid HSE06, r²SCAN with 1/ε∞ of exact exchange (DD-r²SCAN), the middle-range hybrid HISS and plain r²SCAN. Each has its own band edges and its own curves, along the line between the two charges' minima. A small v is a vacancy. These missed their lab check: half of 16 in HSE06 were 0.12 to 2.3 eV where the measured activation energy is under 0.09, so a high one doesn't show that the real capture is slow."], "members": [{"member": "(+3/+2)", "note": "It lies on site 1 of In's 2 kinds (6 O at a mean 2.18 Å in the crystal) and site 2 of In's 2 kinds (6 O at a mean 2.19 Å in the crystal). Its own record has further notes.", "r²SCAN": 0.06}, {"member": "(+2/+1)", "note": "It lies on site 1 of In's 2 kinds (6 O at a mean 2.18 Å in the crystal) and site 2 of In's 2 kinds (6 O at a mean 2.19 Å in the crystal). Its own record has further notes. HSE06's, DD-r²SCAN's and HISS's rest on an extended curve."}]}]}